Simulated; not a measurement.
{"formula": "Ce2CoRu", "space_group": "Pmmn", "property": "electric field gradients and quadrupole couplings", "method": {"name": "r²SCAN", "program": "dft", "known_error": "In our tests on 74 crystals, 83 quadrupole couplings of various elements lay typically 10% from the measured ones, and within 25% four times in five, though small ones can be far off."}, "notes": ["The gradients are for atoms at rest. Vzz is the tensor's principal value of largest size. A coupling is the size of eQVzz/h, for the isotope's tabulated quadrupole moment Q (Stone, IAEA, INDC(NDS)-0833, 2021). A site's number counts its element's sites in the structure's order.", "Spin–orbit coupling is left out, which can move the gradients at and beside Ce. In our tests it moved some heavy elements' by next to nothing, and Bi's in Bi₂Se₃ by over half.", "The remaining notes are on the crystal's structure and ground state.", "r²SCAN leaves the 4f electron of trivalent Ce at the Fermi level, which can make an insulator a metal. A partly filled 4f shell has several states in r²SCAN, and a calculation can end in one that is up to 0.1 eV per atom above the lowest."], "caution": "Some of these results are doubtful; see the notes after them.", "structure": {"origin_choice": 2, "cell": {"a": 4.367, "b": 4.593, "c": 8.348}, "sites": [["Ce", "2a", 0.25, 0.25, 0.0845], ["Ce", "2b", 0.25, 0.75, 0.407], ["Co", "2a", 0.25, 0.25, 0.8406], ["Ru", "2b", 0.25, 0.75, 0.6727]], "relaxed_in": "r²SCAN", "starting_structure": "a guess, made by putting other elements into another crystal's structure, and relaxing or resizing it with learned potentials"}, "values": {"sites": {"Ce1": {"Vzz_1e21_V_per_m2": null}, "Ce2": {"Vzz_1e21_V_per_m2": null}, "Co": {"Vzz_1e21_V_per_m2": 13.1, "asymmetry": 0.81, "Vzz_axis": "along c (towards a neighbouring Ce)", "isotope": "59Co", "quadrupole_coupling_size_MHz": 133, "highest_NQR_line_MHz": 26.6}, "Ru": {"Vzz_1e21_V_per_m2": -21.5, "asymmetry": 0.45, "isotope": "101Ru", "quadrupole_coupling_size_MHz": 239, "highest_NQR_line_MHz": 69.2}}}, "ground_state": {"method": "r²SCAN", "program": "dft", "energy_above_hull_meV_per_atom": 0, "magnetic_order": "none"}, "notes_on_the_results": {"notes": ["In 10²¹ V/m², Vzz comes out as +21.1 (asymmetry 0.23) at Ce1 and +24.4 (asymmetry 0.38) at Ce2. That isn't given as a value, since the f shell may be partly filled, and this calculation can't be relied on for which of its orbitals are filled.", "By Löwdin's projections, Co's d orbitals hold 7.88 electrons, and dxy + dx²−y² − (dxz + dyz)/2 − dz² is +0.21, with z along the axis of Vzz. These counts move charge from anions to cations, so they compare only between sites with like neighbours, and to about 0.03 electron. A positive imbalance makes Vzz more positive, but uneven p orbitals, which aren't counted, often outweigh it.", "At Ru, a coarser mesh of k-points may change the gradient by up to a quarter, or by 0.04 × 10²¹ V/m² where it is small.", "Where the asymmetry is near 1, Vzz's sign and axis say little."]}, "run_times": {"this_property": ["r²SCAN single point with electric field gradients, 2 runs (8 atoms): 64 s (1,100 k-points) and 2.2 min (2,352 k-points) on 16 vCPUs (Intel Xeon).", "r²SCAN single point (8 atoms, 540 k-points): 1.8 min on 4 vCPUs (Intel Xeon).", "Together these used 59 vCPU-minutes."]}}